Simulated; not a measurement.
{"formula": "Y6NiAl2", "space_group": "P-62m", "property": "Bader charges", "method": {"name": "r²SCAN, with Bader's analysis of the density", "program": "our DFT code", "known_error": "In our tests on over 100 crystals, our DFT code's and VASP's mean charges of an element differed by 0.01 e in the median, and by about 0.3 e at most, in perchlorates, where our DFT code's match a calculation with all the electrons."}, "notes": ["A Bader charge is not an oxidation state: in a salt it's usually smaller, and in an alloy it also counts how the atoms share the space.", "Our own script averages the atoms' charges, and gives any maximum of the density on a bond between two like atoms of a non-metal or metalloid to those atoms.", "Electrons between the atoms, as in an electride, count as an atom's unless the density has a maximum there.", "The remaining notes are on the crystal's structure and ground state.", "r²SCAN can give a metal moments that are too large, or that the real one lacks, and can choose the wrong order."], "values": {"mean_charges_e": {"Y": 1.19, "Ni": -2.71, "Al": -2.21}, "mean_basin_volumes_Å3": {"Y": 21.0, "Ni": 33.6, "Al": 39.9}}, "structure": {"cell": {"a": 8.575, "c": 3.758}, "sites": [["Y", "3f", 0.4061, 0, 0], ["Y", "3g", 0.758, 0, 0.5], ["Ni", "1a", 0, 0, 0], ["Al", "2d", "1/3", "2/3", 0.5]], "relaxed_in": "r²SCAN", "starting_structure": "a calculated one from the Alexandria database"}, "ground_state": {"method": "r²SCAN", "program": "our DFT code", "energy_above_hull_meV_per_atom": 31, "magnetic_order": "ferromagnetic"}, "run_times": {"this_property": ["Our DFT code, r²SCAN single point with Bader charges (9 atoms, 468 k-points, spin-polarised): 2.3 min on 4 vCPUs (AMD EPYC)."]}}